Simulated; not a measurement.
{"formula": "Hf4Ru2In5", "space_group": "P2/m", "property": "optical response and colour of a metal", "method": {"name": "r²SCAN", "program": "dft", "known_error": "In our tests on 21 metals, its reflectance near 633 nm missed the measured one by 4 percentage points in the median, but by 19 to 28 in copper, TiN and AuAl₂, and in an earlier test by 38 in VN."}, "notes": ["The spectrum is that of independent particles, without local fields or spin–orbit coupling. The free electrons' damping isn't calculated, but taken as 0.1 eV. The transitions between bands are smeared by 0.1 eV, and their lifetimes, which would smooth peaks and dips, are left out.", "A reflectance is a flat surface's at normal incidence, and the colour is that of its mirror reflection in daylight. They and ε are means over polarisations. The film is free-standing and has that mean ε, and the sunlight is AM1.5G. The sphere is far smaller than the wavelength, and a value for a range is a mean over photon energy.", "The lowest plasmon is taken as the first energy at which ε₁ rises through zero with an ε₂ under 2, or under 5 if that zero is sharp. The strongest peak of energy loss can lie far higher. Over 8 eV ε₁ often grazes zero, so the plasmon can be many eV wide, and another zero could have counted. Its energy hasn't been tested against measurement."], "values": {"unscreened_plasma_energy_of_free_electrons_eV": 3.31, "least_unscreened_plasma_energy_over_polarisations_eV": 2.59, "polarisation_of_plasmon_and_onset": "in the direction in which the crystal conducts best", "lowest_plasmon_eV": 13.61, "interband_onset_eV": null, "reflectance_percent": {"450 nm": 52, "550 nm": 52, "633 nm": 56, "650 nm": 57}, "permittivity_at_633_nm": {"ε1": -0.02, "ε2": 24}, "interband_ε2": {"0.5 eV": 68, "0.75 eV": 43, "1 eV": 35, "1.25 eV": 34, "1.5 eV": 28, "2 eV": 23, "3 eV": 15, "5 eV": 12}, "plasmonic_quality_−ε1/ε2_at_633_nm": 0.0, "colour_CIELAB": {"L*": 78, "a*": 2, "b*": 1, "C*": 2}, "sunlight_absorbed_by_an_opaque_piece_percent": 42, "daylight_through_a_10_nm_film_percent": 22, "width_of_hyperbolic_range_eV": 0.0, "absorption_of_a_small_sphere_in_water_um2_per_um3": {"400 to 700 nm": 13, "700 to 1350 nm": 4.4}, "mean_interband_ε2_from_800_to_2500_nm": 39}, "structure": {"cell": {"a": 7.623, "b": 3.22, "c": 9.386, "beta": 93.56}, "sites": [["Hf", "2m", 0.2985, 0, 0.5647], ["Hf", "2m", 0.3086, 0, 0.1475], ["Ru", "2n", 0.417, 0.5, 0.3568], ["In", "1b", 0, 0.5, 0], ["In", "2n", 0.0357, 0.5, 0.333], ["In", "2n", 0.3462, 0.5, 0.8636]], "relaxed_in": "r²SCAN", "starting_structure": "a calculated one from the Alexandria database"}, "ground_state": {"method": "r²SCAN", "program": "dft", "energy_above_hull_meV_per_atom": 57, "magnetic_order": "none"}, "notes_on_the_results": {"notes": ["The free electrons' plasma energy is 3.31 eV (3.9 along b, 3.3 nearly perpendicular to the ab plane and 2.6 at 6° from a). The plasmon is given for light polarised in the direction in which the crystal conducts best. That polarisation's ε₁ first rises through zero at 0.88 eV, but with an ε₂ of 37 that is too damped to count as a plasmon. The lowest zero that is sharp, or has little loss, is the plasmon at 13.61 eV.", "For light polarised in the direction in which the crystal conducts best, the ε₂ of the transitions between bands is already over 1 at 0.3 eV, the lowest energy that is looked at, so no onset is given. A clear window, in which it stays under 1 just above the plasmon, is looked for only where the plasmon lies under 5 eV.", "At 633 nm, by axis, ε is −4.2 + 27i along b, 0.20 + 19i at 16° from c and 3.9 + 26i at 12° from a. Depending on the polarisation, the reflectance runs from 53 to 61%, a contrast of 8 points.", "The absorption of a small sphere of it in water has no strong, clear peak between 0.5 and 5 eV, but rises to 44 μm² per μm³ by 5 eV. The sphere's plasmon needs ε₁ near −3.5 and a small ε₂.", "From 1.13 eV to 3.12 eV, ε₁ is negative for one polarisation and positive for another, and that is the widest of several such stretches. But to count as hyperbolic it has to be larger in size than ε₂ in both, and no such range is 0.05 eV wide. Within that stretch it comes nearest at 1.40 eV, where ε is −6.3 + 31i at 14° from c and 7.6 + 26i at 10° from a."]}, "run_times": {"this_property": ["r²SCAN single point with independent-particle optics (11 atoms, 264 k-points, 132-point k-mesh for the optics, 198 bands, k·p interpolation between the k-points): 37 s on 16 vCPUs (AMD EPYC)."]}}